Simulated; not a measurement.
{"formula": "CaB4O7", "space_group": "P2_1/c", "property": "relaxed structure and ground state", "method": {"name": "BLYP", "program": "dft", "in_general": "The crystal is relaxed with density functional theory in a plane-wave PAW code, using BLYP, a GGA functional, with spin. DFT starts from a learned potential's guess (PET-MAD or PET-OMat) where that lies near the starting structure, and from the starting structure too where the guess goes far. A few collinear magnetic orders are tried wherever a moment survives, and the relaxation keeps the starting symmetry unless such an order lowers it. All this is at 0 K, for perfectly ordered crystals, without zero-point energy, spin–orbit coupling, a Hubbard U or long-range dispersion forces."}, "values": {"volume_Å3_per_atom": 10.58, "density_g_per_cm3": 2.55, "formation_energy_eV_per_atom": -2.721, "band_gap_eV": 5.53, "least_direct_gap_eV": 5.53, "magnetic_order": "none"}, "structure": {"cell": {"a": 8.022, "b": 9.99, "c": 14.695, "beta": 120.37}, "sites": [["Ca", "4e", 0.0027, 0.1116, 0.3406], ["Ca", "4e", 0.3489, 0.0837, 0.0556], ["B", "4e", 0.0818, 0.5738, 0.6837], ["B", "4e", 0.1343, 0.7112, 0.5552], ["B", "4e", 0.2282, 0.1146, 0.8037], ["B", "4e", 0.2213, 0.1742, 0.2084], ["B", "4e", 0.274, 0.6716, 0.871], ["B", "4e", 0.2906, 0.5823, 0.0366], ["B", "4e", 0.2978, 0.1122, 0.6526], ["B", "4e", 0.4377, 0.7115, 0.5429], ["O", "4e", -0.0016, 0.1522, 0.9205], ["O", "4e", 0.0782, 0.0319, 0.804], ["O", "4e", 0.1292, 0.6513, 0.0481], ["O", "4e", 0.1608, 0.2428, 0.2675], ["O", "4e", 0.1927, 0.0432, 0.1798], ["O", "4e", 0.2174, 0.5755, 0.9184], ["O", "4e", 0.2119, 0.6717, 0.7648], ["O", "4e", 0.2648, 0.6382, 0.5423], ["O", "4e", 0.27, 0.0446, 0.7254], ["O", "4e", 0.3079, 0.0566, 0.5716], ["O", "4e", 0.3052, 0.2533, 0.6586], ["O", "4e", 0.3892, 0.7221, 0.4298], ["O", "4e", 0.4006, 0.1153, 0.9096], ["O", "4e", 0.463, 0.6606, 0.0907]], "relaxed_in": "BLYP", "starting_structure": "a measured one from the Crystallography Open Database", "before_relaxation": {"space_group": "P2_1/c", "cell": {"a": 7.85, "b": 9.95, "c": 14.381, "beta": 120.96}, "sites": [["Ca", "4e", 0.0176, 0.1179, 0.3476], ["Ca", "4e", 0.3633, 0.0809, 0.0667], ["B", "4e", 0.083, 0.568, 0.681], ["B", "4e", 0.131, 0.709, 0.551], ["B", "4e", 0.221, 0.108, 0.802], ["B", "4e", 0.224, 0.18, 0.208], ["B", "4e", 0.278, 0.673, 0.869], ["B", "4e", 0.29, 0.586, 0.035], ["B", "4e", 0.303, 0.106, 0.654], ["B", "4e", 0.436, 0.707, 0.541], ["O", "4e", 0.008, 0.147, 0.926], ["O", "4e", 0.069, 0.025, 0.802], ["O", "4e", 0.121, 0.654, 0.044], ["O", "4e", 0.149, 0.25, 0.261], ["O", "4e", 0.197, 0.049, 0.178], ["O", "4e", 0.219, 0.577, 0.916], ["O", "4e", 0.221, 0.668, 0.761], ["O", "4e", 0.259, 0.637, 0.538], ["O", "4e", 0.272, 0.037, 0.725], ["O", "4e", 0.31, 0.054, 0.57], ["O", "4e", 0.317, 0.248, 0.663], ["O", "4e", 0.386, 0.719, 0.426], ["O", "4e", 0.397, 0.11, 0.912], ["O", "4e", 0.471, 0.665, 0.093]]}}, "measured": ["The calculation began from the structure of COD 1531019 (Zayakina and Brovkin, Kristallografiya, 1977)."], "notes_on_the_results": {"notes": ["Relaxed CaB₄O₇: space group P2_1/c, 96 atoms in the primitive cell, 10.58 Å³ per atom, 2.55 g/cm³", "Neighbours: Ca1 has 8 O (7 at 2.37 to 2.71 and 1 at 3.07 Å) [1 more O at 3.47 Å]. Ca2 has 7 O at 2.30 to 2.72 Å [1 more O at 3.25 Å]. B1, B3, B6 and B8 have 4 O at 1.42 to 1.56 Å. B2, B4, B5 and B7 have 3 O at 1.35 to 1.42 Å. O1 and O13 have 2 B at 1.41 to 1.54 Å (118 to 129° apart) and 2 Ca at 2.40 to 2.69 Å. O2, O4, O6, O9, O11 and O12 have 2 B at 1.37 to 1.53 Å (117 to 128° apart) and 1 Ca at 2.37 to 2.45 Å. O3 and O8 have 2 B (1 at 1.37 to 1.38 and 1 at 1.55 to 1.56 Å) (117 to 119° apart) and 1 Ca at 2.30 to 2.39 Å. O5 and O7 have 2 B at 1.36 to 1.49 Å (128 to 139° apart) and 1 Ca at 2.71 to 2.72 Å. O10 has 2 B at 1.35 and 1.46 Å (131° apart) and 1 Ca at 3.07 Å. O14 has 2 B at 1.42 and 1.43 Å (111° apart). The shortest Ca–B distance is 2.90 Å and Ca–Ca 3.92 Å.", "Formation energy: −2.721 eV per atom, from fcc Ca (space group Fm-3m), α-rhombohedral B (space group R-3m) and O₂ molecules.", "Magnetism: no moments survive from a start with parallel spins.", "Band gap (BLYP): 5.53 eV, direct, at Γ."]}, "run_times": {"this_calculation": ["The learned potential PET-MAD, first guess at the structure, which DFT may not use (96 atoms): 63 s on 4 vCPUs (AMD EPYC).", "BLYP single point, 2 runs (96 atoms): 18 s (12 k-points, spin-polarised) and 22 s (40 k-points) on 16 vCPUs (AMD EPYC).", "BLYP relaxation (96 atoms, 12 k-points, 7 steps): 22 s on 16 vCPUs (AMD EPYC).", "BLYP single point with band energies, 2 runs (96 atoms, 12 k-points): 45 s (bands at 15 k-points) and 66 s (bands at 49 k-points) on 16 vCPUs.", "Together these used 50 vCPU-minutes."]}}